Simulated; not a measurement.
{"formula": "DyCu3S3", "space_group": "R-3", "property": "effective masses", "method": {"name": "r²SCAN without spin–orbit coupling or phonons, as the bare bands' conductivity masses, averaged over each edge's carriers at 300 K", "program": "Our DFT code and BoltzTraP2 26.3.1", "known_error": "We have no test with 4f electrons in the core, and in our tests against HSE06 with spin–orbit coupling, r²SCAN's mean masses were 8% off for the electrons of 12 semiconductors and 13% off for the holes of nine, which were mostly too light."}, "notes": ["A carrier's mass is the harmonic mean over directions.", "The distance to the next band is the least at one k-point, among the states within 0.1 eV of the edge.", "Real 4f levels, which are left out, can lie within the gap, and then take the place of a band edge.", "Spin–orbit coupling splits a degenerate valence top, and can make the holes' density-of-states mass lighter.", "Coordinates of k are in the reciprocal axes of the conventional cell.", "The remaining notes are on the crystal's structure and ground state.", "Dy is calculated as trivalent, with its 4f electrons held in the core, so their moment and levels are left out. Its PAW file is pslibrary's, regenerated with an added f projector that was set by agreement with VASP.", "r²SCAN puts Cu's and Ag's filled d levels too high, so such a compound's gap is typically 0.6 to 1.1 eV too narrow, and can close."], "values": {"electron_mass_mₑ": 0.79, "electron_masses_by_direction_mₑ": {"in the ab plane": 0.8, "along c": 0.76}, "electron_density_of_states_mass_mₑ": 2.0, "effective_density_of_conduction_states_at_300_K_per_cm3": 6.9e+19, "conduction_bottom_at": "zone-boundary point k = (0.5, 0, 0.5)", "distance_to_the_next_conduction_band_eV": 0.27, "hole_mass_mₑ": 0.66, "hole_masses_by_direction_mₑ": {"in the ab plane": 0.52, "along c": 1.4}, "hole_density_of_states_mass_mₑ": 1.2, "effective_density_of_valence_states_at_300_K_per_cm3": 3.4e+19, "valence_top_at": "Γ", "distance_to_the_next_valence_band_eV": 0.0}, "structure": {"cell": {"a": 6.654, "c": 19.056}, "sites": [["Dy", "6c", 0, 0, 0.1665], ["Cu", "18f", 0.0005, 0.339, 0.6231], ["S", "18f", 0.0009, 0.3332, 0.4159]], "relaxed_in": "r²SCAN", "starting_structure": "a calculated one from the Materials Project"}, "ground_state": {"method": "r²SCAN", "program": "our DFT code", "energy_above_hull_meV_per_atom": 0, "magnetic_order_without_4f_moments": "none"}, "notes_on_the_results": {"notes": ["Two bands meet at the valence top, to within 5 meV.", "The remaining notes are on the crystal's structure and ground state.", "An estimate puts this formula's other structure higher. It rests on a stored DFT result in VASP's r²SCAN, shifted by a fit to the scale of our DFT code's r²SCAN. Only the shift depends on a structure that a learned potential relaxed."]}, "run_times": {"this_property": ["Our DFT code, r²SCAN single point with band energies (14 atoms, 50 k-points, bands at 43 k-points): 29 s on 4 vCPUs (Intel Xeon).", "Our DFT code, r²SCAN single point with band energies, 5 runs (14 atoms, 50 k-points): from 11 s (bands at 297 k-points) to 49 s (bands at 261 k-points) on 16 vCPUs, summing to 2.3 min.", "BoltzTraP2, band interpolation and Boltzmann transport (14 atoms, 6 bands, 790 irreducible k-points): 28 s on 4 vCPUs (Intel Xeon).", "Together these used 41 vCPU-minutes."]}}